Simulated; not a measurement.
{"material": "amorphous SiO₂/largely crystalline HfO₂ with an oxide layer of 75% Ge and 25% Be", "family": "dipole layers between amorphous silica and largely crystalline hafnia", "design": {"dopant": "Ge", "codopant": "Be", "share": 25}, "added_cations_1e14_per_cm2": {"Be": 1.81, "Ge": 5.44}, "method": "Learned potentials made this structure. NEP89 quenched the two films, and PET-MAD relaxed them, and then, with every mass set to 25 u, melted the middle of the stack at 5000 K, held it at 3200 K for 4.5 ps, cooled it to 1400 K in 9 ps and then to 100 K, and relaxed it. r²SCAN at 500 eV (PAW, Γ point, dipole correction) then relaxed it for up to 12 steps, towards 0.12 eV/Å. Atoms tagged 0 stayed where the potentials put them, and those tagged 2 moved as one body. The undoped stacks' and crystalline oxides' values were calculated beforehand in the DFT code, with the same PAW files. A threshold shift is the vacuum step of a blank, which is the same stack with a layer of HfO₂, less this stack's.", "check_against_measurements": "This method missed its check: for six elements, differences between mean shifts were 0.32 V off, where 0.25 was allowed and predicting no change gives 0.44. That supports a large change's direction, and not its size. The other quantities are unchecked. No measured shift was compared for Be. No measured shift was compared for Ge.", "limits": "There is no silicon channel, gate metal or fixed charge, and the layer was put at the interface by hand. The potentials have no explicit long-range electrostatics. PET-MAD's energies favour large dipoles more than r²SCAN's do, so it probably exaggerates differences between layers. The slab's free faces can set its gap. The melt's height is fixed by an assumed volume for each oxide, which the added thickness mostly repeats.", "note": "This is one small glass. Its step scatters from glass to glass by 0.6 to 1.2 V, depending on the layer, so only the mean of many is a prediction. A state's shares are as the DFT code divides it among the atoms, and another division would give other shares.", "zero_of_the_shifts": "The blank only adds HfO₂ to HfO₂, which should shift nothing, yet its vacuum step lies 0.26 ± 0.05 V from that of the stack with no layer, for an unknown cause. So the zero of these shifts is unsure by about that much, and those from the blank were mostly more negative than the measured ones. This layer's mean shift is negative from the blank and positive from the stack with no layer, so the calculation doesn't show which way it moves a threshold.", "threshold_shift_of_all_cells_V": {"mean": -0.013, "standard_error": 0.083, "cells": 125, "mean_from_the_stack_with_no_layer": 0.26}, "r2SCAN": {"vacuum_step_hafnia_less_silica_eV": -2.225, "slab_gap_eV": 4.018, "highest_filled_state_shares": {"O": 0.96, "Si": 0.03, "Hf": 0.01, "Ge": 0.0, "Be": 0.0}, "lowest_empty_state_shares": {"O": 0.39, "Si": 0.0, "Hf": 0.6, "Ge": 0.01, "Be": 0.0}, "threshold_shift_V": 0.535, "largest_force_left_eV_per_angstrom": 0.08, "dopants": {"Be": {"effective_coordination_number": 3.83, "oxygen_bond_angstrom": 1.63, "share_of_its_oxygens_on_Si": 0.0, "share_of_its_oxygens_on_Hf": 0.5}, "Ge": {"effective_coordination_number": 4.28, "oxygen_bond_angstrom": 1.779, "share_of_its_oxygens_on_Si": 0.29, "share_of_its_oxygens_on_Hf": 0.54}}, "Si_O_Si_bridges": 42, "oxygens_on_one_Si": 12, "O_O_bonds": 0}, "structure_from_the_learned_potentials": {"cell_angstrom": [10.5, 10.5, 29.0], "elements": "O O O O O O O O O Si O O Si Si O Si Si Si O O O O O O O Si O O O O O Si O O O O O O O O O O Si Si Si O Si O O O Si O O O Si Si O O Si Si Si O Si O Si Si O O Si O Si Si O Hf O O O O O O O Hf Hf O O O Hf Hf O Hf O O O Hf Hf O Hf O O O Hf O O O O O O Hf O O O O Hf O O Hf O Hf Hf O O O O Hf O Hf O O O O O Hf O Hf Hf O Hf Hf O Hf O Hf O O O Ge Ge O Ge O Ge O O Be O Be O O O O O O Ge Ge O O", "tags": "1001000100101011101011011101100011011110001100100000001011101111101100002221211212211121211222111111121212112122211111221221121112222212212221221111111111111111111111", "positions_angstrom": [[2.175, 2.431, 10.379], [7.977, 2.748, 7.033], [0.426, 9.484, 7.615], [3.884, 8.474, 10.492], [2.584, 2.646, 5.905], [4.185, 0.449, 6.367], [9.515, 9.741, 5.429], [1.414, 5.723, 9.9], [2.039, 4.202, 7.932], [7.746, 1.691, 8.228], [9.94, 1.324, 10.765], [6.371, 1.012, 7.772], [2.489, 1.034, 9.637], [0.568, 9.525, 5.989], [4.31, 4.862, 13.555], [5.36, 5.208, 9.874], [1.504, 5.763, 11.503], [9.56, 9.828, 8.403], [5.954, 9.838, 10.973], [1.297, 8.131, 5.492], [8.44, 6.114, 10.363], [4.012, 0.554, 9.834], [8.597, 4.931, 5.792], [10.386, 9.661, 12.369], [7.596, 2.124, 9.788], [2.049, 2.795, 11.958], [0.085, 3.268, 6.404], [7.28, 5.9, 12.817], [5.934, 6.563, 10.624], [8.351, 9.051, 7.648], [9.152, 0.88, 8.233], [5.559, 10.349, 7.025], [3.522, 2.654, 12.592], [1.794, 3.973, 18.022], [2.138, 6.81, 7.667], [1.552, 10.394, 10.319], [9.686, 9.38, 9.928], [6.035, 2.889, 13.247], [1.41, 4.278, 12.111], [9.245, 4.48, 8.375], [2.243, 1.184, 8.058], [7.773, 6.522, 7.743], [7.361, 6.736, 11.425], [3.579, 7.849, 11.949], [9.147, 3.828, 6.867], [1.614, 5.299, 5.609], [4.804, 3.645, 12.595], [8.038, 7.598, 5.406], [1.598, 0.23, 5.656], [6.657, 4.666, 9.002], [1.607, 3.85, 6.413], [4.051, 5.562, 8.925], [10.165, 6.702, 6.772], [6.602, 9.758, 5.885], [8.456, 1.847, 11.142], [1.216, 6.734, 6.332], [1.14, 1.728, 12.733], [2.985, 6.363, 11.757], [4.81, 9.646, 9.843], [2.69, 1.112, 6.488], [7.058, 9.678, 12.155], [0.424, 6.778, 12.171], [0.056, 10.348, 10.914], [2.447, 8.718, 12.735], [0.674, 1.418, 14.258], [8.066, 5.465, 8.923], [5.004, 4.144, 11.041], [7.853, 0.594, 12.05], [8.619, 6.443, 6.37], [5.19, 9.317, 8.256], [2.451, 5.576, 8.68], [8.099, 9.102, 6.036], [5.556, 4.018, 21.777], [4.086, 7.518, 23.164], [2.79, 2.271, 23.539], [6.978, 5.708, 19.936], [5.232, 9.268, 23.59], [7.016, 3.988, 17.954], [9.904, 3.965, 17.998], [8.085, 4.019, 21.587], [10.498, 7.174, 16.895], [6.672, 5.768, 22.068], [1.421, 2.271, 22.064], [1.618, 2.364, 19.976], [6.214, 9.052, 16.486], [8.276, 7.054, 15.292], [1.423, 9.27, 22.062], [0.59, 5.721, 18.231], [10.484, 2.268, 23.591], [2.828, 0.549, 19.371], [4.955, 7.66, 18.214], [2.791, 9.272, 23.537], [2.789, 5.774, 23.538], [4.086, 0.518, 23.167], [8.332, 3.99, 19.413], [4.562, 4.136, 17.944], [3.185, 4.126, 19.511], [5.865, 6.134, 15.366], [4.184, 2.254, 19.719], [8.062, 4.224, 14.982], [1.829, 7.99, 16.166], [2.836, 7.52, 21.58], [8.65, 9.198, 16.102], [5.23, 5.767, 23.59], [1.286, 1.154, 17.872], [8.04, 5.771, 23.543], [6.987, 2.334, 19.935], [5.588, 2.354, 18.272], [0.306, 4.02, 21.778], [9.357, 9.318, 19.293], [0.307, 7.52, 21.777], [10.484, 9.27, 23.59], [9.336, 7.519, 23.17], [4.102, 1.294, 17.349], [9.482, 2.008, 19.298], [5.787, 5.766, 18.298], [6.85, 9.071, 19.827], [2.457, 0.945, 16.235], [4.085, 4.017, 23.168], [8.086, 0.519, 21.585], [9.524, 5.9, 19.504], [8.042, 2.271, 23.544], [8.087, 7.518, 21.585], [7.869, 2.536, 13.999], [4.278, 5.854, 19.748], [6.673, 2.27, 22.07], [1.898, 9.292, 19.93], [6.65, 0.463, 18.221], [4.325, 9.691, 19.293], [2.835, 0.52, 21.581], [5.558, 0.52, 21.777], [9.338, 0.518, 23.168], [0.307, 0.519, 21.773], [1.421, 5.771, 22.064], [3.236, 7.69, 19.455], [5.232, 2.268, 23.594], [6.674, 9.269, 22.067], [8.243, 0.423, 19.521], [5.56, 7.518, 21.776], [9.336, 4.019, 23.171], [8.041, 9.272, 23.542], [8.419, 7.587, 19.501], [2.833, 4.02, 21.583], [10.483, 5.77, 23.592], [1.405, 0.006, 14.766], [0.54, 2.643, 18.514], [7.277, 10.092, 15.374], [7.455, 7.133, 17.814], [0.767, 8.306, 12.981], [1.489, 2.411, 15.302], [4.507, 6.415, 14.256], [7.763, 8.263, 11.766], [2.57, 9.561, 17.034], [7.55, 7.932, 16.467], [8.523, 3.056, 12.155], [9.594, 7.859, 15.628], [3.135, 6.954, 15.156], [7.067, 1.278, 15.475], [4.814, 7.644, 13.008], [9.591, 1.515, 14.396], [1.695, 5.752, 19.969], [0.357, 8.013, 14.646], [7.432, 5.751, 14.549], [5.77, 9.307, 18.285], [2.296, 6.934, 17.857], [6.759, 9.564, 13.76]]}, "structure_after_r2SCAN": {"cell_angstrom": [10.5, 10.5, 29.0], "elements": "O O O O O O O O O Si O O Si Si O Si Si Si O O O O O O O Si O O O O O Si O O O O O O O O O O Si Si Si O Si O O O Si O O O Si Si O O Si Si Si O Si O Si Si O O Si O Si Si O Hf O O O O O O O Hf Hf O O O Hf Hf O Hf O O O Hf Hf O Hf O O O Hf O O O O O O Hf O O O O Hf O O Hf O Hf Hf O O O O Hf O Hf O O O O O Hf O Hf Hf O Hf Hf O Hf O Hf O O O Ge Ge O Ge O Ge O O Be O Be O O O O O O Ge Ge O O", "tags": "1001000100101011101011011101100011011110001100100000001011101111101100002221211212211121211222111111121212112122211111221221121112222212212221221111111111111111111111", "positions_angstrom": [[2.314, 2.477, 10.407], [7.977, 2.748, 7.033], [0.426, 9.484, 7.615], [3.919, 8.505, 10.469], [2.584, 2.646, 5.905], [4.185, 0.449, 6.367], [9.515, 9.741, 5.429], [1.444, 5.707, 9.918], [2.039, 4.202, 7.932], [7.746, 1.691, 8.228], [10.018, 1.425, 10.708], [6.371, 1.012, 7.772], [2.544, 1.078, 9.63], [0.568, 9.525, 5.989], [4.344, 5.019, 13.685], [5.373, 5.262, 9.866], [1.546, 5.774, 11.512], [9.56, 9.828, 8.403], [6.01, 9.892, 10.912], [1.297, 8.131, 5.492], [8.454, 6.134, 10.353], [4.063, 0.591, 9.82], [8.597, 4.931, 5.792], [10.427, 9.755, 12.338], [7.616, 2.183, 9.765], [2.149, 2.828, 11.983], [0.085, 3.268, 6.404], [7.268, 6.014, 12.797], [5.963, 6.641, 10.566], [8.351, 9.051, 7.648], [9.152, 0.88, 8.233], [5.559, 10.349, 7.025], [3.602, 2.783, 12.694], [2.039, 4.405, 17.805], [2.138, 6.81, 7.667], [1.599, 10.445, 10.306], [9.714, 9.434, 9.938], [6.133, 3.141, 13.289], [1.463, 4.296, 12.143], [9.245, 4.48, 8.375], [2.243, 1.184, 8.058], [7.773, 6.522, 7.743], [7.381, 6.813, 11.38], [3.618, 7.899, 11.926], [9.147, 3.828, 6.867], [1.614, 5.299, 5.609], [4.845, 3.834, 12.672], [8.038, 7.598, 5.406], [1.598, 0.23, 5.656], [6.657, 4.666, 9.002], [1.607, 3.85, 6.413], [4.051, 5.562, 8.925], [10.165, 6.702, 6.772], [6.602, 9.758, 5.885], [8.527, 1.926, 11.078], [1.216, 6.734, 6.332], [1.264, 1.684, 12.694], [3.011, 6.41, 11.785], [4.837, 9.676, 9.822], [2.69, 1.112, 6.488], [7.122, 9.769, 12.078], [0.441, 6.807, 12.115], [0.098, 10.436, 10.877], [2.48, 8.793, 12.671], [0.731, 1.468, 14.218], [8.066, 5.465, 8.923], [5.001, 4.29, 11.109], [7.939, 0.663, 11.953], [8.619, 6.443, 6.37], [5.19, 9.317, 8.256], [2.451, 5.576, 8.68], [8.099, 9.102, 6.036], [5.831, 4.456, 21.587], [4.362, 7.957, 22.974], [3.066, 2.71, 23.349], [7.224, 6.134, 19.751], [5.508, 9.707, 23.4], [7.261, 4.415, 17.773], [10.144, 4.401, 17.818], [8.361, 4.458, 21.397], [10.635, 7.656, 16.828], [6.948, 6.207, 21.878], [1.697, 2.71, 21.874], [1.865, 2.821, 19.782], [6.404, 9.416, 16.356], [8.382, 7.356, 15.162], [1.698, 9.709, 21.872], [0.828, 6.16, 18.064], [10.759, 2.707, 23.401], [3.083, 0.973, 19.178], [5.194, 8.094, 18.083], [3.067, 9.712, 23.347], [3.065, 6.213, 23.348], [4.361, 0.957, 22.977], [8.576, 4.435, 19.222], [4.799, 4.549, 17.762], [3.424, 4.551, 19.31], [5.975, 6.38, 15.389], [4.438, 2.685, 19.55], [8.24, 4.501, 14.919], [1.938, 8.52, 16.008], [3.112, 7.959, 21.39], [8.823, 9.522, 15.901], [5.506, 6.206, 23.399], [1.553, 1.58, 17.701], [8.316, 6.21, 23.353], [7.25, 2.769, 19.75], [5.832, 2.785, 18.104], [0.581, 4.459, 21.588], [9.61, 9.763, 19.104], [0.582, 7.959, 21.586], [10.76, 9.708, 23.4], [9.612, 7.958, 22.98], [4.334, 1.728, 17.194], [9.742, 2.43, 19.096], [6.011, 6.191, 18.111], [7.117, 9.5, 19.651], [2.72, 1.29, 16.086], [4.36, 4.456, 22.978], [8.362, 0.958, 21.395], [9.772, 6.325, 19.346], [8.318, 2.71, 23.354], [8.363, 7.957, 21.395], [8.001, 2.826, 13.926], [4.502, 6.278, 19.547], [6.949, 2.709, 21.879], [2.142, 9.738, 19.763], [6.885, 0.887, 18.046], [4.586, 10.138, 19.162], [3.111, 0.959, 21.391], [5.833, 0.959, 21.587], [9.614, 0.957, 22.978], [0.583, 0.958, 21.583], [1.697, 6.21, 21.874], [3.472, 8.142, 19.257], [5.508, 2.707, 23.404], [6.949, 9.708, 21.877], [8.499, 0.862, 19.324], [5.835, 7.957, 21.586], [9.611, 4.458, 22.981], [8.317, 9.711, 23.352], [8.688, 8.023, 19.305], [3.109, 4.459, 21.393], [10.759, 6.209, 23.402], [1.478, 0.1, 14.87], [0.793, 3.079, 18.31], [7.439, 10.399, 15.197], [7.682, 7.539, 17.662], [0.801, 8.356, 12.852], [1.558, 2.567, 15.124], [4.566, 6.615, 14.299], [7.808, 8.332, 11.734], [2.87, 9.982, 16.986], [7.713, 8.303, 16.317], [8.604, 3.171, 12.058], [9.729, 8.142, 15.511], [3.231, 7.305, 15.148], [7.149, 1.57, 15.331], [4.873, 7.746, 12.964], [9.65, 1.613, 14.32], [1.94, 6.157, 19.781], [0.46, 8.145, 14.526], [7.533, 6.009, 14.521], [6.007, 9.736, 18.139], [2.454, 7.446, 17.706], [6.795, 9.747, 13.68]]}, "run_times": ["melt and quench of 2 cells with the learned potential PET-MAD, 64 runs (166 atoms): 2,776 to 7,722 s each on 4 vCPUs (AMD EPYC, Intel Xeon).", "r²SCAN relaxation, 128 runs (166 atoms): 108 to 814 s each on 16 vCPUs (AMD EPYC, Intel Xeon).", "HSE06 single point, 4 runs (166 atoms): 473 to 689 s each on 16 vCPUs (AMD EPYC)."]}